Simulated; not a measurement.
{"formula": "Ba2Sr3As4", "space_group": "P2_1/c", "property": "point defect", "of": {"defect": "Te on As's site", "site": ["As", "4e", 0.3954, 0.5349, 0.6785]}, "method": {"name": "r²SCAN+rVV10 supercell at one k-point, searched from several starting structures in PBEsol, corrected for its size, and set against HSE06's band edges", "program": "VASP 6.6.1, with our DFT code for the band edges and the permittivity, and pydefect 0.10.1 for the correction", "known_error": "Twenty donors' levels were 0.15 eV from measured ones on average, but the seven deeper than 0.1 eV were 0.4 off and the worst 1.4; formation energies were 0.5 eV off for Schottky and Frenkel pairs, nearly all in halides, and a like calculation of neutral oxygen vacancies was 0.8 eV off."}, "notes": ["Only the nearest neighbours are listed, so longer bonds may be left out."], "caution": "Some of these results are doubtful; see the notes after them.", "structure": {"cell": {"a": 8.911, "b": 8.352, "c": 8.284, "beta": 114.13}, "sites": [["Ba", "4e", 0.3058, 0.1785, 0.4529], ["Sr", "2a", 0, 0, 0], ["Sr", "4e", 0.2854, 0.6516, 0.288], ["As", "4e", 0.003, 0.1085, 0.6097], ["As", "4e", 0.3954, 0.5349, 0.6785]], "relaxed_in": "r²SCAN+rVV10", "starting_structure": "a guess, made by putting other elements into another crystal's structure, and relaxing or resizing it with learned potentials"}, "values": {"host_band_gap_eV": 1.29, "stable_charges": [1], "further_charges_may_be_stable": true, "transition_levels": [], "formation_energy_with_fermi_level_at_valence_band_top_eV": {"+1": -0.28}, "formation_energy_with_fermi_level_in_mid_gap_eV": 0.36, "growth_for_these_energies": {"favours_the_defect": "most", "chemical_potentials_from_elements_at_0_K_eV": {"Te": -3.08, "As": -1.66}, "in_equilibrium_with": ["solid Sr₄As₃ from the Materials Project", "solid BaTe from the Materials Project", "solid BaSr₂As₂ (structure by analogy)"]}}, "ground_state": {"method": "r²SCAN+rVV10", "program": "our DFT code", "energy_above_hull_meV_per_atom": 0, "magnetic_order": "none"}, "notes_on_the_results": {"notes": ["Charges from +1 to −1 were calculated, in a supercell of 54 atoms whose images lie 11.8 Å apart. There, at one k-point, VASP relaxed ten defect structures with PBEsol, and then, with r²SCAN+rVV10, the best at each charge that the defect held. A relaxation stops, often at its first step in the second functional, once it is predicted to gain under 4 meV more in the first or 8 meV in the second, and that gain is counted. One that runs out of steps may have up to 50 meV left. The size correction (after Kumagai and Oba) uses a static permittivity of 18 to 21 by axis. Of two sites it is on the one that is lowest at a charge of +1, by 0.88 eV in PBEsol. Its other charges were started only there, and on another site its levels may differ.", "Aligned by the mean electrostatic potential, HSE06's valence-band top lies 0.22 eV below r²SCAN+rVV10's, and its conduction-band bottom 0.16 eV above r²SCAN+rVV10's, whose gap is 0.91 eV with the supercell's settings. Unless it is said below, a deep level stays put while those edges move, so its depth changes by that edge's shift.", "At a charge of +1, it has 4 Sr at 3.19 to 3.40 Å and 3 Ba at 3.40 to 3.52 Å, where As had 4 Sr at 3.06 to 3.23 Å and 3 Ba at 3.23 to 3.43 Å. At a charge of −1, it has 4 Sr at 3.26 to 3.38 Å and 4 Ba at 3.41 to 3.97 Å, where As had 4 Sr at 3.06 to 3.23 Å and 4 Ba at 3.23 to 4.05 Å.", "These further numbers aren't settled. A state at a charge of 0 isn't counted, since a carrier might trap itself more deeply. If it is counted, then by r²SCAN+rVV10's own states, at +1, 0 and −1, the metastable (+1/0) lies 0.54 eV below the conduction-band bottom.", "At a charge of −1, but for the move of the conduction-band bottom to HSE06's, electrons are bound hardly more deeply than in the perfect crystal, if at all, and may lie on the host. So that charge isn't counted. Whether a charge more negative than +1 is stable isn't known, since that turns on an energy that this method can't give.", "These numbers aren't settled, and are only for information. With the Fermi level at the valence-band top, the formation energy came out at 1.20 eV at a charge of −1. Counted from the valence-band top, the runs put the level (+1/−1) at 0.74 eV.", "With the Fermi level less than 0.28 eV above the valence-band top its energy is below zero, so it would form until it had pushed the Fermi level back.", "The remaining notes are on the crystal's structure and ground state.", "At its size, the gap in r²SCAN+rVV10 is typically 20 to 40% too narrow, by our tests, and can be under half the real one."]}, "run_times": {"this_property": ["Our DFT code, r²SCAN single point (18 atoms, 16 k-points): 13 s on 4 vCPUs (Intel Xeon).", "Our DFT code, r²SCAN single point (18 atoms, 72 k-points): 20 s on 16 vCPUs (Intel Xeon).", "Our DFT code, r²SCAN single point with band energies, 4 runs (18 atoms, 16 k-points): from 10 s (bands at 20 k-points) to 20 s (bands at 55 k-points) on 16 vCPUs (Intel Xeon), summing to 61 s.", "Our DFT code, r²SCAN single point with band energies, 3 runs (18 atoms): from 24 s (16 k-points, bands at 5 k-points) to 43 s (36 k-points, bands at 4 k-points) on 4 vCPUs (Intel Xeon), summing to 92 s.", "Our DFT code, HSE06 single point with band energies (18 atoms, 36 k-points, bands at 7 k-points): 10 min on 32 vCPUs (Intel Xeon).", "Our DFT code, r²SCAN DFPT Γ-point phonons, permittivity and Born charges with their ground state (18 atoms, 40 k-points, 192-point k-mesh for the field's response in a reduced basis): 27 min on 16 vCPUs (Intel Xeon).", "pydefect, finite-size charge corrections, 9 runs: 2 s each on 4 vCPUs (AMD EPYC), summing to 18 s.", "Its runs, timed or not, include those on the perfect crystal, and any on an element, but not those behind its hull of competing phases."]}}